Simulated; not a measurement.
{"formula": "GeIrS", "space_group": "P2_1/c", "property": "refractive index and optical absorption", "method": {"name": "r²SCAN by independent particles, moved to HSE06's gap, without excitons, local fields, phonons or spin–orbit coupling", "program": "dft", "known_error": "In our tests on 54 crystals with direct gaps over 1.2 eV, it missed the refractive index measured below the gap by 3% on average, while Abbe numbers were about a quarter too high, and absorption near the edge was often only half the measured."}, "notes": ["If p, d or f levels of Ir form a band edge, spin–orbit coupling mixes them, which can shrink the spread between polarisations.", "The onsets share the error of HSE06's gap. In our tests on nine compounds of Pd, Pt or Ir without moments, none an oxide, fluoride or chloride, HSE06 missed the measured gap by 0.3 eV on average, either way.", "Coordinates of k are in the reciprocal axes of the conventional cell."], "caution": "Some of these results are doubtful; see the notes after them.", "structure": {"cell": {"a": 5.955, "b": 5.985, "c": 6.099, "beta": 112.92}, "sites": [["Ge", "4e", 0.1631, 0.1347, 0.3194], ["Ir", "4e", 0.2376, 0.5028, 0.2111], ["S", "4e", 0.3406, 0.6169, 0.6289]], "relaxed_in": "r²SCAN", "starting_structure": "a guess, made by putting other elements into a known structure and scaling its cell"}, "values": {"refractive_index_at_long_wavelengths": 3.68, "electronic_permittivity": 13.5, "refractive_index_at_589_nm": 4.43, "refractive_index_at_589_nm_by_polarisation": {"at 3° from c": 4.21, "nearly perpendicular to the bc plane": 4.43, "along b": 4.65}, "birefringence_at_long_wavelengths": 0.215, "birefringence_at_589_nm": 0.44, "abbe_number": null, "onset_of_direct_absorption_at_1_per_μm_eV": 1.8, "onset_above_band_gap_eV": 0.3, "onset_of_direct_absorption_at_10_per_μm_eV": 2.17, "direct_absorption_at_589_nm_per_μm": 8.4, "efficiency_of_an_ideal_solar_cell_0.5_μm_thick_by_direct_absorption_percent": 21.5}, "ground_state": {"method": "r²SCAN", "program": "dft", "energy_above_hull_meV_per_atom": 0, "magnetic_order": "none"}, "notes_on_the_results": {"notes": ["Every transition is moved up by 0.46 eV, which makes the least direct gap 1.80 eV, as in HSE06. The band gap in HSE06 is 1.51 eV, and without phonons nothing is absorbed between the two.", "The transition across r²SCAN's least direct gap, at the zone-boundary point k = (0, 0.5, 0.5), is allowed: its Kane energy 2|p|²/m is 1.97 eV, as a mean over polarisations. Several states lie at each end, and the Kane energy is summed over those at one end.", "Some polarisation reaches 1 per μm at 1.80 eV, and at 2.13 eV all of them do, a spread of 0.33 eV. The first polarisation lies along b and the last nearly perpendicular to the bc plane, 90° apart.", "Up to 9 eV, the mean ε₂, smoothed by 0.1 eV, has a peak of 19 at 4.5 eV.", "Light of 589 nm lies above the direct gap, so the index there is the real part of a complex one, which we haven't tested and which can change fast with the wavelength. The mean index rises by 0.0409 from 656 to 486 nm, for an Abbe number of 83.9, which doesn't count, since the crystal absorbs at or near those wavelengths.", "Sunlight (AM1.5G) offers 28.7 mA/cm² above the band gap of 1.51 eV, of which a film 500 nm thick on a mirror, with no reflection at its front, absorbs 19.5 by direct transitions. With only the radiative loss of a perfect absorber with that gap, a film's efficiency would be 21.5%.", "Spin–orbit coupling, which is left out, narrows the least direct gap by 0.15 eV, and may move the onsets by as much. The absorption at 589 nm could then be much stronger.", "The remaining notes are on the crystal's structure and ground state.", "At its size, the gap in r²SCAN is typically 20 to 40% too narrow, by our tests, and can be under half the real one."]}, "run_times": {"this_property": ["HSE06 single point with band energies (12 atoms, 80 k-points, bands at 5 k-points): 34 s on 16 vCPUs (AMD EPYC).", "r²SCAN single point with independent-particle optics (12 atoms, 96 k-points, 135 bands, k·p interpolation between the k-points): 65 s on 4 vCPUs (AMD EPYC).", "r²SCAN single point with independent-particle optics (12 atoms, 96 k-points, 1 k-point for the optics, 37 empty bands): 24 s on 4 vCPUs (AMD EPYC).", "Together these used 15 vCPU-minutes."]}}